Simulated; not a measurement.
{"formula": "Ag2P2O7", "space_group": "C2/c", "property": "dielectric response", "method": {"name": "r²SCAN finite displacements for the vibrations and the Born charges, by forces and Berry phases, and HSE06 perturbation theory for the electronic permittivity, at 0 K, in its magnetic order", "program": "dft", "known_error": "In our tests of this method on magnetic insulators in which HSE06 gave a value, most of them with a U, the electronic permittivity was typically 5% from the measured one (12 crystals, whose mean errors reached 10%), and the static one typically 7% (15, many measured at room temperature, whose mean errors reached 21%), but no tested crystal had a moment on a 4d or 5d metal."}, "notes": ["Perturbation theory here doesn't take r²SCAN with spin, so the electronic permittivity is HSE06's, on the same structure.", "The indices and the reflectance, at normal incidence, hold well below the gap and above the vibrations, and the polarisability is by Clausius and Mossotti's relation. A single permittivity is a mean over directions, and the single index and the reflectance follow from the mean electronic permittivity. The principal indices are listed lowest first, and the birefringence is their spread.", "Tensors have x along a and y in the plane of a and b, and a Born tensor is that of the atom at its site's listed position, with a row for each direction of the field. An element's sites are numbered in the structure's order.", "The listed frequencies are harmonic, at Γ and transverse, with each degenerate set given once. Stability away from Γ wasn't calculated.", "The remaining notes are on the crystal's structure and ground state.", "r²SCAN can choose the wrong magnetic order, or give one to a crystal that really has none."], "caution": "Some of these results are doubtful; see the notes after them.", "values": {"static_permittivity": 7.35, "electronic_permittivity": 4.04, "ionic_permittivity": 3.31, "refractive_index": 2.01, "principal_refractive_indices": [1.925, 1.957, 2.139], "birefringence": 0.214, "reflectance_below_the_gap": 0.112, "electronic_polarisability_Å3_per_formula_unit": 17.8, "static_permittivity_tensor": [[6.9, 0, 0.54], [0, 7.36, 0], [0.54, 0, 7.78]], "electronic_permittivity_tensor": [[4.34, 0, 0.34], [0, 3.71, 0], [0.34, 0, 4.06]], "born_charges_e": [{"site": "Ag1", "mean": 2.06, "tensor": [[2.08, 0.3, 0.14], [0.1, 2.13, 0.87], [0.07, 1.08, 1.98]]}, {"site": "Ag2", "mean": 2.46, "tensor": [[3.09, -0.44, 0.15], [-0.53, 1.84, -1.05], [0.11, -0.38, 2.46]]}, {"site": "P", "mean": 4.24, "tensor": [[3.56, 0.69, -0.83], [0.4, 4.26, 0.08], [0.9, 0.8, 4.89]]}, {"site": "O1", "mean": -1.93, "tensor": [[-3.0, 0, 0.15], [0, -1.46, 0], [-0.45, 0, -1.33]]}, {"site": "O2", "mean": -1.95, "tensor": [[-1.64, -0.35, 0.33], [-0.33, -1.48, -0.94], [0.03, -1.1, -2.74]]}, {"site": "O3", "mean": -1.69, "tensor": [[-1.2, -0.61, 0.7], [-0.37, -1.85, 0.85], [0.19, 0.8, -2.02]]}, {"site": "O4", "mean": -1.89, "tensor": [[-1.81, 1.18, -0.41], [1.09, -2.19, 0.61], [-0.99, 1.03, -1.68]]}], "infrared_active_frequencies_cm-1": [47, 70, 76, 85, 90, 113, 129, 142, 145, 147, 156, 177, 208, 234, 266, 282, 326, 335, 354, 396, 427, 428, 466, 508, 546, 552, 590, 633, 710, 857, 939, 950, 1023, 1054, 1114, 1126], "permittivity_that_each_adds": [0.0, 0.09, 0.08, 0.18, 0.1, 0.03, 0.01, 0.05, 0.13, 0.26, 0.17, 0.05, 0.08, 0.28, 0.08, 0.05, 0.02, 0.03, 0.08, 0.15, 0.01, 0.01, 0.03, 0.17, 0.18, 0.0, 0.09, 0.02, 0.04, 0.13, 0.18, 0.09, 0.22, 0.01, 0.09, 0.15], "other_optical_frequencies_cm-1": [72, 91, 108, 126, 177, 206, 232, 269, 295, 316, 325, 383, 419, 435, 496, 516, 544, 570, 608, 711, 856, 946, 948, 1053, 1061, 1136, 1137], "highest_polar_longitudinal_frequency_cm-1": 1208}, "structure": {"cell": {"a": 13.695, "b": 5.066, "c": 8.607, "beta": 97.22}, "sites": [["Ag", "4a", 0, 0, 0], ["Ag", "4c", 0.25, 0.25, 0], ["P", "8f", 0.1069, 0.3888, 0.2622], ["O", "4e", 0, 0.5317, 0.25], ["O", "8f", 0.1101, 0.2701, 0.0963], ["O", "8f", 0.1117, 0.1819, 0.3896], ["O", "8f", 0.1829, 0.3958, 0.7847]], "relaxed_in": "r²SCAN", "starting_structure": "a guess, made by putting other elements into another crystal's structure, and relaxing or resizing it with learned potentials"}, "ground_state": {"method": "r²SCAN", "program": "dft", "energy_above_hull_meV_per_atom": 0, "magnetic_order": "ferrimagnetic"}, "notes_on_the_results": {"notes": ["Of the 3.31 that the ions add to the mean permittivity, 0.28 comes from the vibration at 234 cm⁻¹ (kinetic energy 61% Ag and 32% O). The lowest vibration that adds 0.1 or more is at 85 cm⁻¹ (80% Ag and 14% O), and adds 0.18. The polar vibrations' mean frequency, weighted by what each adds and taken over inverse squares, is 183 cm⁻¹. That leaves out those under 76 cm⁻¹, which together add only 0.09.", "The lowest optical vibration's kinetic energy is 85% Ag and 14% O, and the highest one's 57% O and 43% P.", "Where the gap without exact exchange is narrow or closed, as it is here, HSE06's electronic permittivity can be far off.", "Whether it has a gap depends on its magnetic state, since it is a metal in at least one other that was tried.", "The structure's symmetry forbids piezoelectricity.", "For comparison, the crystal was relaxed again and calculated wholly in PBEsol, with a U of 5 eV on Ag. Its volume there is 1.7% larger. Its gap on the k-mesh is then 0.75 eV. That gives a mean electronic permittivity of 7.37 and a static one of 10.7, with the lowest vibration at 43 cm⁻¹. That relaxation, and any run in PBEsol with phonons or Berry phases, count in this record's times, but not in its values.", "The remaining notes are on the crystal's structure and ground state.", "Its opposed Ag moments are equal, as in an antiferromagnet, and it counts as ferrimagnetic only because no symmetry relates their sites.", "Without a U, the gap in r²SCAN of a compound with moments on an open d shell can be several times too narrow."]}, "run_times": {"this_property": ["r²SCAN finite-difference Γ-point phonons with their ground state (22 atoms, 162 k-points, spin-polarised): 26 min on 16 vCPUs (Intel Xeon).", "r²SCAN single point with Berry-phase polarisation, 34 runs (22 atoms, 320 k-points, spin-polarised): 38 s to 2.7 min each on 16 vCPUs, summing to 48 min.", "HSE06 single point (22 atoms, 30 k-points, spin-polarised): 64 s on 16 vCPUs (Intel Xeon).", "HSE06 DFPT permittivity and Born charges with their ground state (22 atoms, 30 k-points, further k-points of its own for the field's response, spin-polarised): 17 min on 32 vCPUs (Intel Xeon).", "PBEsol+U single point, 4 runs (22 atoms, spin-polarised): from 12 s (24 k-points, light settings) to 17 s (36 k-points) on 4 vCPUs (AMD EPYC), summing to 57 s.", "PBEsol+U single point, 2 runs (22 atoms, spin-polarised): 19 s (162 k-points) and 20 s (192 k-points) on 16 vCPUs (AMD EPYC).", "PBEsol+U search for the lowest filling of the orbitals, 2 runs (22 atoms, spin-polarised, light settings): 7 s (9 k-points) and 17 s (12 k-points) on 4 vCPUs (AMD EPYC).", "PBEsol+U relaxation (22 atoms, 72 k-points, spin-polarised, 8 steps): 23 s on 16 vCPUs (AMD EPYC).", "PBEsol+U single point with band energies, 2 runs (22 atoms, 162 k-points, spin-polarised): 11 s (bands at 25 k-points) and 36 s (bands at 157 k-points) on 16 vCPUs (AMD EPYC).", "PBEsol+U DFPT Γ-point phonons, permittivity and Born charges with their ground state (22 atoms, 162 k-points, further k-points of its own for the field's response, spin-polarised): 8.7 min on 16 vCPUs (Intel Xeon).", "Together these used 32 vCPU-hours."]}}